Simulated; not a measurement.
{"formula": "ReO2Cl3", "space_group": "Pnnm", "property": "refractive index and optical absorption", "method": {"name": "r²SCAN+rVV10 by independent particles, moved to HSE06's gap, without excitons, local fields, phonons or spin–orbit coupling", "program": "dft", "known_error": "In our tests on three crystals of molecules or rare-gas atoms the refractive index was 6 to 9% too high, partly because their relaxed cells are denser than the measured ones."}, "notes": ["If p, d or f levels of Re form a band edge, spin–orbit coupling mixes them, which can brighten a weak or forbidden transition, though not one that parity forbids.", "The onsets rest on HSE06's gap, which is too narrow in such crystals, and leave out excitons, which lower a real edge and so take back much of that error, or reverse it. In our two tests, that gap lay 0.3 and 0.4 eV above the measured edge of absorption.", "The remaining notes are on the crystal's structure and ground state.", "In a crystal of molecules, the gap in r²SCAN+rVV10 was typically 35 to 45% narrower than by G₀W₀ in our tests."], "caution": "Some of these results are doubtful; see the notes after them.", "values": {"refractive_index_at_long_wavelengths": 2.17, "electronic_permittivity": 4.72, "refractive_index_at_589_nm": 2.31, "refractive_index_at_589_nm_by_polarisation": {"along a": 2.47, "along b": 2.19, "along c": 2.26}, "birefringence_at_long_wavelengths": 0.206, "birefringence_at_589_nm": 0.28, "abbe_number": 9.8, "onset_of_direct_absorption_at_1_per_μm_eV": 3.12, "onset_above_band_gap_eV": 0.01, "onset_of_direct_absorption_at_10_per_μm_eV": 3.26, "direct_absorption_at_589_nm_per_μm": 0, "efficiency_of_an_ideal_solar_cell_0.5_μm_thick_by_direct_absorption_percent": 3.3}, "structure": {"cell": {"a": 8.002, "b": 8.091, "c": 7.603}, "sites": [["Re", "4g", 0.0726, 0.2428, 0], ["O", "8h", 0.1071, 0.3645, 0.1756], ["Cl", "4e", 0, 0, 0.2131], ["Cl", "4g", 0.2094, 0.7234, 0], ["Cl", "4g", 0.3288, 0.1231, 0]], "relaxed_in": "r²SCAN+rVV10", "starting_structure": "a calculated one from the Materials Project"}, "ground_state": {"method": "r²SCAN+rVV10", "program": "dft", "energy_above_hull_meV_per_atom": 2, "magnetic_order": "none"}, "notes_on_the_results": {"notes": ["Every transition is moved up by 0.92 eV, which makes the least direct gap 3.11 eV, as in HSE06. That is also its band gap.", "The transition across r²SCAN+rVV10's least direct gap, at Γ, is weak: its Kane energy 2|p|²/m is 0.12 eV, as a mean over polarisations (0.00 along a, 0.37 along b and 0.00 along c). That is summed over the 2 transitions within about 0.03 eV of the lowest. The first transition at that point whose mean Kane energy is 1 eV or more lies 0.65 eV higher.", "The polarisations' onsets lie close together: their spread, from where one reaches 1 per μm to where all do, is 0.06 eV.", "Up to 10 eV, the mean ε₂, smoothed by 0.1 eV, has 6 peaks, of which the lowest in energy and the most prominent are 5.6 at 3.7 eV, 4.9 at 4.3 eV, 3.0 at 6.4 eV and 5.7 at 7.9 eV.", "Sunlight (AM1.5G) offers 1.3 mA/cm² above the band gap of 3.11 eV, of which a film 500 nm thick on a mirror, with no reflection at its front, absorbs 1.3. With only the radiative loss of a perfect absorber with that gap, a film's efficiency would be 3.3%.", "Spin–orbit coupling, which is left out, narrows the least direct gap by 0.06 eV, and may move the onsets by as much."]}, "run_times": {"this_property": ["HSE06 single point with band energies (24 atoms, 3×3×3 k-mesh, bands at 9 k-points): 25 s on 16 vCPUs (AMD EPYC).", "r²SCAN+rVV10 single point with independent-particle optics (24 atoms, 36 k-points, 18-point k-mesh for the optics, 210 bands, k·p interpolation between the k-points): 88 s on 4 vCPUs (AMD EPYC).", "r²SCAN+rVV10 single point with independent-particle optics (24 atoms, 36 k-points, 1 k-point for the optics, 59 empty bands): 43 s on 4 vCPUs (AMD EPYC).", "Together these used 15 vCPU-minutes."]}}